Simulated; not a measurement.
{"formula": "Sr3B2N4", "space_group": "Pm-3m", "property": "lattice thermal conductivity", "of": {"temperature_K": 600}, "method": {"name": "the phonons' Boltzmann equation with three-phonon, four-phonon and isotope scattering, and wave-like tunnelling between branches, on forces from r²SCAN", "program": "The DFT code, phono3py 4.13 and FourPhonon 1.3, with our own scripts for the force constants", "known_error": "In our tests near 300 K, some in PBEsol, crystals that were too anharmonic for this method or had imaginary modes came out at 0.3 to 4 times the measured value."}, "notes": ["The crystal is taken as perfectly ordered, and any mixing of its elements on one kind of site, as in a solid solution, would usually lower the conductivity, and greatly if their masses differ widely.", "An element's sites are numbered in the order in which the structure lists them.", "Wavevectors q are in the reciprocal axes of the conventional cell.", "The remaining notes are on the crystal's structure and ground state.", "The gap in r²SCAN is typically 20 to 30% too narrow, by our tests."], "caution": "Some of these results are doubtful; see the notes after them.", "structure": {"cell": {"a": 7.635}, "sites": [["Sr", "1a", 0, 0, 0], ["Sr", "8g", 0.263, 0.263, 0.263], ["B", "3c", 0, 0.5, 0.5], ["B", "3d", 0.5, 0, 0], ["N", "6e", 0.325, 0, 0], ["N", "6f", 0.1753, 0.5, 0.5]], "relaxed_in": "r²SCAN", "starting_structure": "a calculated one from the Materials Project"}, "values": {"conductivity_W_per_m_K": null}, "ground_state": {"method": "r²SCAN", "program": "dft", "energy_above_hull_meV_per_atom": 7, "magnetic_order": "none"}, "notes_on_the_results": {"notes": ["The conductivity isn't settled, since at 600 K the calculated widths of its phonons are on average 39.3% of their frequencies, counting none as over 100%, and we trust this perturbation theory only up to 8%. Without four-phonon scattering, whose calculated rates are unsure once they are so high, the mean width would be 12.3%. The fitted force constants give no imaginary phonon.", "The solution itself came to 0.72 W/(m K), as a mean over directions. That and the figures below may be far off, and count as no values. In our tests, crystals that were too anharmonic mostly came out at 0.4 to 0.9 times their measured conductivities, but CuI at 4 times. The force constants were fitted to the forces in 30 randomly displaced supercells, with Born charges found by perturbation theory with r²SCAN.", "The heat capacity is 2.21 MJ/(m³ K). In displacements as large as classical thermal motion's, the cubic forces are 24% of the harmonic ones. The strongest bonds set that figure, which says little of a loosely held atom. Over all the modes, most of which carry little heat, the phonons' widths are on average 39.3% of their frequencies, and would be 12.3% without four-phonon scattering. Four-phonon collisions make 41% of the scattering of those that carry the heat.", "Half of the heat is carried by phonons below 49 cm⁻¹, and nine tenths below 141, in a spectrum that reaches 1790 and whose widest gap runs from 1113 to 1717. Half is carried by free paths of over 1.7 nm, in modes that hold 0.56% of the heat capacity. Half is carried by phonons that are faster than 2.4 km/s, and half by those that live longer than 0.51 ps. These medians follow whichever modes still carry the heat, so more scattering can raise them.", "By frequency, in steps of 25 cm⁻¹ from zero, the shares of the heat are 11, 42, 25, 6, 4, 3, 2, 1 and 1%, with 5% above 225. By branch, counted from the lowest at each wavevector, the first 6 carry 21, 8, 7, 6, 5 and 32%, and the other 75 together 20%.", "These are the 8 modes with the largest shares of the heat on this mesh of 343 wavevectors, each with its number of equivalent wavevectors, its frequency, speed and lifetime, and their joint share: branch 6 at q = (1/7, 0, 0), ×6, 40 cm⁻¹, 6.1 km/s, 2.5 ps, 16.0%; branch 6 at q = (1/7, 1/7, 0), ×12, 49 cm⁻¹, 5.1 km/s, 1.2 ps, 9.6%; branch 1 at q = (1/7, 1/7, 0), ×12, 22 cm⁻¹, 2.4 km/s, 2.6 ps, 4.4%; branch 6 at q = (1/7, 1/7, 1/7), ×8, 55 cm⁻¹, 4.5 km/s, 0.95 ps, 3.3%; branch 1 at q = (1/7, 0, 0), ×6, 16 cm⁻¹, 2.5 km/s, 3.0 ps, 3.1%; branch 2 at q = (1/7, 0, 0), ×6, 16 cm⁻¹, 2.5 km/s, 3.0 ps, 3.1%; branch 1 at q = (2/7, 1/7, 1/7), ×24, 45 cm⁻¹, 2.9 km/s, 0.76 ps, 2.8%; branch 1 at q = (2/7, 1/7, 0), ×24, 33 cm⁻¹, 2.0 km/s, 1.2 ps, 2.2%. The modes nearest Γ also stand for the longer waves that the mesh misses, so their shares, and those of the lowest frequencies, depend on the mesh. The four-phonon rates are sampled at random, so the lifetime and share of a mode that is scattered mostly that way can be far off.", "It would be 31% higher without four-phonon scattering, the same with one isotope of each element, and the same by relaxation times. Tunnelling between modes gives 76% of it, or 0.55 W/(m K), which is left out of the shares of the heat above. Our own correction for the longest sound waves, which phono3py's mesh samples poorly, gives 4% of the conductivity. In grains of 100 nm, whose walls scatter every phonon, it is 0.71 W/(m K), or 99% as much. That includes 0.55 W/(m K) of tunnelling, which was calculated again with the walls' scattering added to the modes' widths. Of the heat in those grains, tunnelling aside, half is carried below 49 cm⁻¹ and nine tenths below 142, and the lowest three branches carry 37%. Tunnelling isn't calculated again for the mean values without four-phonon scattering and with one isotope of each element, but is held at 0.55 W/(m K).", "By the fitted force constants, the lowest optical mode at Γ is 21 cm⁻¹, with 60% of its kinetic energy on Sr (60% on Sr2) and 40% on N (31% on N1); and the lowest mode of the waves that double the cell, at X, is 45 cm⁻¹, moving the atoms mostly across the wavevector, with 80% of its kinetic energy on Sr (80% on Sr2) and 16% on N. Under 40 cm⁻¹ the fit can be off by tens of cm⁻¹, and can hide a weak instability. A mode can be low because its atoms are heavy, so these shares needn't show which atom is held most loosely.", "At 600 K its phonons are strongly damped. Heat then also shifts their frequencies, which is left out, and can change the value by a third or more. The widths and the four-phonon share may be too high, and the conductivity too low, since the crystal has stiff bonds, with phonons up to 1790 cm⁻¹, and where such bonds swing, as in a molecular ion, this method can overstate four-phonon scattering.", "In its harmonic spectrum, by frozen waves, a mode at Γ or on the zone's boundary is too soft, beside the calculation's noise, to be sure of its frequency or that it's real.", "The remaining notes are on the crystal's structure and ground state.", "The crystal lies 7 meV per atom above another structure of this formula, one from OQMD in space group P2_12_12_1."]}, "run_times": {"this_property": ["Drawing of randomly displaced supercells: 2 s on 4 vCPUs (AMD EPYC).", "r²SCAN single point, 34 runs: from 12 s (108 atoms, 4 k-points) to 27 s (135 atoms, 4 k-points) on 16 vCPUs (AMD EPYC), summing to 9.5 min.", "r²SCAN DFPT permittivity and Born charges with their ground state (27 atoms, 32 k-points, further k-points of its own for the field's response): 33 s on 16 vCPUs (AMD EPYC).", "phono3py and FourPhonon, phonon Boltzmann transport with three-phonon scattering and randomly sampled four-phonon processes, after a fit of force constants to given forces (27 atoms, 343 three-phonon q-points): 1.7 min on 16 vCPUs (AMD EPYC).", "Together these used 3.1 vCPU-hours."]}}